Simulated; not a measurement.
{"series": "Responses to fields and strains: GaN with 8 La on cation sites, in a cell of 48 formula units, as a film", "what_changes": "the strain", "about": "These values are gathered from the members' own records, and the series may have further members that aren't given here. A pair of members is compared in the methods that have both. The methods disagree on it if two put it in opposite orders, each by more than any stated margin, and it's otherwise too close to tell if one is within that margin. Signs are counted likewise. A percentage is null where the mean size is within the margin. Agreement between methods doesn't show that they're right.", "quantities": [{"quantity": "the wurtzite phase's static permittivity along c", "methods_and_checks": ["DFT, for one domain at 0 K, from structures that the learned potential PET-MAD proposed. Each functional has its own relaxations. Against measurements, the static permittivity of stress-free cells in r²SCAN+rVV10 had errors of +0 to +1% (2 values) in GaN."], "members": [{"member": "-3%", "r²SCAN+rVV10": 14.08, "r²SCAN": 14.23, "PBEsol": 14.91, "LDA": 14.45}, {"member": "-2%", "r²SCAN+rVV10": 14.15, "r²SCAN": 14.32, "PBEsol": 15.02, "LDA": 14.55}, {"member": "-1%", "r²SCAN+rVV10": 14.27, "r²SCAN": 14.44, "PBEsol": 15.2, "LDA": 14.69}, {"member": "0%", "r²SCAN+rVV10": 14.41, "r²SCAN": 14.58, "PBEsol": 15.4, "LDA": 14.87}, {"member": "1%", "r²SCAN+rVV10": 14.57, "r²SCAN": 14.73, "PBEsol": 15.62, "LDA": 15.06}, {"member": "2%", "r²SCAN+rVV10": 14.72, "r²SCAN": 14.87, "PBEsol": 15.83, "LDA": 15.25}, {"member": "3%", "r²SCAN+rVV10": 14.84, "r²SCAN": 14.98, "PBEsol": 16.01, "LDA": 15.4}], "agreement": {"margin": 0.05, "all methods": {"on_each_member's_sign": {"agree": 7, "disagree": 0}, "on_each_pair's_order": {"agree": 21, "disagree": 0}}, "r²SCAN against r²SCAN+rVV10": {"on_each_member's_sign": {"agree": 7, "disagree": 0}, "on_each_pair's_order": {"agree": 21, "disagree": 0}, "mean_difference": 0.159, "mean_absolute_difference_as_percent_of_the_mean_size": 1.1, "mean_absolute_difference_in_changes_between_members_as_percent_of_their_mean_size": 4.0}, "PBEsol against r²SCAN+rVV10": {"on_each_member's_sign": {"agree": 7, "disagree": 0}, "on_each_pair's_order": {"agree": 21, "disagree": 0}, "mean_difference": 0.993, "mean_absolute_difference_as_percent_of_the_mean_size": 6.9, "mean_absolute_difference_in_changes_between_members_as_percent_of_their_mean_size": 43.5}, "LDA against r²SCAN+rVV10": {"on_each_member's_sign": {"agree": 7, "disagree": 0}, "on_each_pair's_order": {"agree": 21, "disagree": 0}, "mean_difference": 0.461, "mean_absolute_difference_as_percent_of_the_mean_size": 3.2, "mean_absolute_difference_in_changes_between_members_as_percent_of_their_mean_size": 24.2}}}, {"quantity": "the wurtzite phase's e33, in C/m²", "methods_and_checks": ["DFT, for one domain at 0 K, from structures that the learned potential PET-MAD proposed. Each functional has its own relaxations. This quantity wasn't checked against measurements in GaN."], "members": [{"member": "-3%", "r²SCAN+rVV10": 0.49, "r²SCAN": 0.41, "PBEsol": 0.5, "LDA": 0.59}, {"member": "-2%", "r²SCAN+rVV10": 0.64, "r²SCAN": 0.56, "PBEsol": 0.66, "LDA": 0.75}, {"member": "-1%", "r²SCAN+rVV10": 0.78, "r²SCAN": 0.71, "PBEsol": 0.82, "LDA": 0.9}, {"member": "0%", "r²SCAN+rVV10": 0.92, "r²SCAN": 0.85, "PBEsol": 0.97, "LDA": 1.04}, {"member": "1%", "r²SCAN+rVV10": 1.04, "r²SCAN": 0.98, "PBEsol": 1.11, "LDA": 1.17}, {"member": "2%", "r²SCAN+rVV10": 1.16, "r²SCAN": 1.1, "PBEsol": 1.23, "LDA": 1.28}, {"member": "3%", "r²SCAN+rVV10": 1.27, "r²SCAN": 1.21, "PBEsol": 1.35, "LDA": 1.39}], "agreement": {"margin": 0.015, "all methods": {"on_each_member's_sign": {"agree": 7, "disagree": 0}, "on_each_pair's_order": {"agree": 21, "disagree": 0}}, "r²SCAN against r²SCAN+rVV10": {"on_each_member's_sign": {"agree": 7, "disagree": 0}, "on_each_pair's_order": {"agree": 21, "disagree": 0}, "mean_difference": -0.0686, "mean_absolute_difference_as_percent_of_the_mean_size": 7.6, "mean_absolute_difference_in_changes_between_members_as_percent_of_their_mean_size": 3.0}, "PBEsol against r²SCAN+rVV10": {"on_each_member's_sign": {"agree": 7, "disagree": 0}, "on_each_pair's_order": {"agree": 21, "disagree": 0}, "mean_difference": 0.0486, "mean_absolute_difference_as_percent_of_the_mean_size": 5.4, "mean_absolute_difference_in_changes_between_members_as_percent_of_their_mean_size": 9.3}, "LDA against r²SCAN+rVV10": {"on_each_member's_sign": {"agree": 7, "disagree": 0}, "on_each_pair's_order": {"agree": 21, "disagree": 0}, "mean_difference": 0.117, "mean_absolute_difference_as_percent_of_the_mean_size": 13.0, "mean_absolute_difference_in_changes_between_members_as_percent_of_their_mean_size": 3.0}}}, {"quantity": "the wurtzite phase's d33 with its plane clamped, in pm/V", "methods_and_checks": ["DFT, for one domain at 0 K, from structures that the learned potential PET-MAD proposed. Each functional has its own relaxations. This quantity wasn't checked against measurements in GaN."], "members": [{"member": "-3%", "r²SCAN+rVV10": 1.51, "r²SCAN": 1.29, "PBEsol": 1.64, "LDA": 1.82}, {"member": "-2%", "r²SCAN+rVV10": 2.05, "r²SCAN": 1.84, "PBEsol": 2.28, "LDA": 2.4}, {"member": "-1%", "r²SCAN+rVV10": 2.61, "r²SCAN": 2.4, "PBEsol": 2.94, "LDA": 3.0}, {"member": "0%", "r²SCAN+rVV10": 3.17, "r²SCAN": 2.98, "PBEsol": 3.61, "LDA": 3.61}, {"member": "1%", "r²SCAN+rVV10": 3.73, "r²SCAN": 3.55, "PBEsol": 4.27, "LDA": 4.2}, {"member": "2%", "r²SCAN+rVV10": 4.29, "r²SCAN": 4.12, "PBEsol": 4.91, "LDA": 4.77}, {"member": "3%", "r²SCAN+rVV10": 4.85, "r²SCAN": 4.69, "PBEsol": 5.52, "LDA": 5.31}], "agreement": {"margin": 0.05, "all methods": {"on_each_member's_sign": {"agree": 7, "disagree": 0}, "on_each_pair's_order": {"agree": 21, "disagree": 0}}, "r²SCAN against r²SCAN+rVV10": {"on_each_member's_sign": {"agree": 7, "disagree": 0}, "on_each_pair's_order": {"agree": 21, "disagree": 0}, "mean_difference": -0.191, "mean_absolute_difference_as_percent_of_the_mean_size": 6.0, "mean_absolute_difference_in_changes_between_members_as_percent_of_their_mean_size": 1.9}, "PBEsol against r²SCAN+rVV10": {"on_each_member's_sign": {"agree": 7, "disagree": 0}, "on_each_pair's_order": {"agree": 21, "disagree": 0}, "mean_difference": 0.423, "mean_absolute_difference_as_percent_of_the_mean_size": 13.3, "mean_absolute_difference_in_changes_between_members_as_percent_of_their_mean_size": 16.7}, "LDA against r²SCAN+rVV10": {"on_each_member's_sign": {"agree": 7, "disagree": 0}, "on_each_pair's_order": {"agree": 21, "disagree": 0}, "mean_difference": 0.414, "mean_absolute_difference_as_percent_of_the_mean_size": 13.1, "mean_absolute_difference_in_changes_between_members_as_percent_of_their_mean_size": 5.2}}}, {"quantity": "the wurtzite phase's thickness coupling kt², in %", "methods_and_checks": ["DFT, for one domain at 0 K, from structures that the learned potential PET-MAD proposed. Each functional has its own relaxations. This quantity wasn't checked against measurements in GaN."], "members": [{"member": "-3%", "r²SCAN+rVV10": 0.6, "r²SCAN": 0.4, "PBEsol": 0.6, "LDA": 0.8}, {"member": "-2%", "r²SCAN+rVV10": 1.0, "r²SCAN": 0.8, "PBEsol": 1.1, "LDA": 1.4}, {"member": "-1%", "r²SCAN+rVV10": 1.6, "r²SCAN": 1.3, "PBEsol": 1.8, "LDA": 2.0}, {"member": "0%", "r²SCAN+rVV10": 2.2, "r²SCAN": 1.9, "PBEsol": 2.5, "LDA": 2.8}, {"member": "1%", "r²SCAN+rVV10": 2.9, "r²SCAN": 2.6, "PBEsol": 3.3, "LDA": 3.5}, {"member": "2%", "r²SCAN+rVV10": 3.7, "r²SCAN": 3.3, "PBEsol": 4.1, "LDA": 4.3}, {"member": "3%", "r²SCAN+rVV10": 4.5, "r²SCAN": 4.1, "PBEsol": 5.0, "LDA": 5.1}], "agreement": {"margin": 0.15, "all methods": {"on_each_member's_sign": {"agree": 7, "disagree": 0}, "on_each_pair's_order": {"agree": 21, "disagree": 0}}, "r²SCAN against r²SCAN+rVV10": {"on_each_member's_sign": {"agree": 7, "disagree": 0}, "on_each_pair's_order": {"agree": 21, "disagree": 0}, "mean_difference": -0.3, "mean_absolute_difference_as_percent_of_the_mean_size": 12.7, "mean_absolute_difference_in_changes_between_members_as_percent_of_their_mean_size": 5.4}, "PBEsol against r²SCAN+rVV10": {"on_each_member's_sign": {"agree": 7, "disagree": 0}, "on_each_pair's_order": {"agree": 21, "disagree": 0}, "mean_difference": 0.271, "mean_absolute_difference_as_percent_of_the_mean_size": 11.5, "mean_absolute_difference_in_changes_between_members_as_percent_of_their_mean_size": 12.5}, "LDA against r²SCAN+rVV10": {"on_each_member's_sign": {"agree": 7, "disagree": 0}, "on_each_pair's_order": {"agree": 21, "disagree": 0}, "mean_difference": 0.486, "mean_absolute_difference_as_percent_of_the_mean_size": 20.6, "mean_absolute_difference_in_changes_between_members_as_percent_of_their_mean_size": 9.8}}}, {"quantity": "the wurtzite phase's C33, in GPa", "methods_and_checks": ["DFT, for one domain at 0 K, from structures that the learned potential PET-MAD proposed. Each functional has its own relaxations. Against measurements, the stiffness of stress-free cells in r²SCAN+rVV10 had errors of −2 to +5% (5 values) in GaN."], "members": [{"member": "-3%", "r²SCAN+rVV10": 324.0, "r²SCAN": 319.0, "PBEsol": 304.0, "LDA": 325.0}, {"member": "-2%", "r²SCAN+rVV10": 311.0, "r²SCAN": 306.0, "PBEsol": 291.0, "LDA": 311.0}, {"member": "-1%", "r²SCAN+rVV10": 299.0, "r²SCAN": 295.0, "PBEsol": 279.0, "LDA": 298.0}, {"member": "0%", "r²SCAN+rVV10": 289.0, "r²SCAN": 285.0, "PBEsol": 269.0, "LDA": 287.0}, {"member": "1%", "r²SCAN+rVV10": 279.0, "r²SCAN": 275.0, "PBEsol": 260.0, "LDA": 278.0}, {"member": "2%", "r²SCAN+rVV10": 270.0, "r²SCAN": 267.0, "PBEsol": 251.0, "LDA": 269.0}, {"member": "3%", "r²SCAN+rVV10": 262.0, "r²SCAN": 258.0, "PBEsol": 244.0, "LDA": 261.0}], "agreement": {"margin": 1.5, "all methods": {"on_each_member's_sign": {"agree": 7, "disagree": 0}, "on_each_pair's_order": {"agree": 21, "disagree": 0}}, "r²SCAN against r²SCAN+rVV10": {"on_each_member's_sign": {"agree": 7, "disagree": 0}, "on_each_pair's_order": {"agree": 21, "disagree": 0}, "mean_difference": -4.14, "mean_absolute_difference_as_percent_of_the_mean_size": 1.4, "mean_absolute_difference_in_changes_between_members_as_percent_of_their_mean_size": 2.8}, "PBEsol against r²SCAN+rVV10": {"on_each_member's_sign": {"agree": 7, "disagree": 0}, "on_each_pair's_order": {"agree": 21, "disagree": 0}, "mean_difference": -19.4, "mean_absolute_difference_as_percent_of_the_mean_size": 6.7, "mean_absolute_difference_in_changes_between_members_as_percent_of_their_mean_size": 3.1}, "LDA against r²SCAN+rVV10": {"on_each_member's_sign": {"agree": 7, "disagree": 0}, "on_each_pair's_order": {"agree": 21, "disagree": 0}, "mean_difference": -0.714, "mean_absolute_difference_as_percent_of_the_mean_size": 0.3, "mean_absolute_difference_in_changes_between_members_as_percent_of_their_mean_size": 3.8}}}]}